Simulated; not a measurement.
{"formula": "TbRuSi", "space_group": "Pnma", "property": "plasma frequency and Fermi velocity", "method": {"name": "r²SCAN", "program": "Our DFT code and BoltzTraP2 26.3.1", "known_error": "In our tests on 28 metals, its plasma frequencies missed the measured ones by 13% in the median and were mostly too high, most of all in the magnets Fe and FeSn, at 1.7 and 2.6 times the measured."}, "notes": ["BoltzTraP2 interpolated the bands from 427 irreducible k-points. The sums over the Fermi surface are at 300 K, without spin–orbit coupling. The plasma frequency is Drude's, unscreened. All electrons are taken to have one mean free path λ, which isn't calculated. Correlations that make electrons heavier are left out.", "The remaining notes are on the crystal's structure and ground state.", "A real form can lie above another if it is made at high pressure or temperature. DFT can also misrank two forms, as r²SCAN puts rutile above anatase, and hcp Co above bcc.", "Tb is calculated as trivalent, with its 4f electrons held in the core, so their moment and levels are left out. Its PAW file is pslibrary's, regenerated with an added f projector that was set by agreement with VASP."], "caution": "The crystal's structure or ground state is in some doubt; see the notes after the results.", "values": {"plasma_frequency_eV": 2.86, "rms_fermi_velocity_1e5_m_per_s": 2.69, "resistivity_times_mean_free_path_1e-16_ohm_m2": 18.0, "lowest_plasma_frequency_eV": 2.01, "highest_plasma_frequency_eV": 3.41, "resistivity_times_mean_free_path_along_best_axis_1e-16_ohm_m2": 13.8, "resistivity_times_mean_free_path_along_worst_axis_1e-16_ohm_m2": 30.2}, "structure": {"cell": {"a": 7.021, "b": 4.362, "c": 7}, "sites": [["Tb", "4c", 0.0181, 0.25, 0.1856], ["Ru", "4c", 0.3491, 0.25, 0.932], ["Si", "4c", 0.1929, 0.25, 0.6068]], "relaxed_in": "r²SCAN", "starting_structure": "a calculated one from the Materials Project"}, "ground_state": {"method": "r²SCAN", "program": "our DFT code", "energy_above_hull_meV_per_atom": 17, "magnetic_order_without_4f_moments": "none"}, "notes_on_the_results": {"notes": ["The plasma frequency is 3.41 eV along b, 2.99 along c and 2.01 along a, with a root mean square of 2.86. On their own k-mesh, these sums have 0.77 states per eV and atom at the Fermi level.", "The resistivity times λ is 13.8 × 10⁻¹⁶ Ω m² along b, 16.3 along c and 30.2 along a, with a harmonic mean of 18.0.", "The remaining notes are on the crystal's structure and ground state.", "The crystal lies 17 meV per atom above another structure of this formula, one built by analogy with a form of GdRuSi, in space group P4/nmm."]}, "run_times": {"this_property": ["Our DFT code, r²SCAN single point with band energies, 5 runs (12 atoms, 192 k-points): from 9 s (bands at 72 k-points) to 17 s (bands at 320 k-points) on 16 vCPUs (AMD EPYC), summing to 68 s.", "BoltzTraP2, band interpolation and Boltzmann transport, 3 runs (12 atoms, 6 bands): from 4 s (72 irreducible k-points) to 6 s (427 irreducible k-points) on 4 vCPUs (AMD EPYC), summing to 14 s.", "Together these used 19 vCPU-minutes."]}}